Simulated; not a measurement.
{"formula": "ZnO", "space_group": "P6_3mc", "property": "the optical frequencies, with the atoms that move in each", "method": {"name": "lattice dynamics at Γ, starting from the crystal as relaxed in B3LYP", "program": "our DFT code", "run_in": "B3LYP", "as_run": ["Our DFT code calculated the vibrations at Γ by perturbation theory in B3LYP, for the relaxed crystal."], "in_general": "The harmonic frequencies at the zone centre of the primitive cell are calculated in the ground state's own method and magnetic order, for a metal or an insulator. They leave out the longitudinal shift, anharmonicity and the rest of the zone, so they can't show that a crystal is stable. Against 15 or more crystals' measurements, r²SCAN's and HSE06's highest frequency was typically 2 or 3% off, more if soft. Our DFT code gives the force constants, or VASP the forces on displaced atoms, from which our own scripts take them. The scripts impose the crystal's symmetry and the acoustic sum rule, and find the modes."}, "notes": ["Our DFT code calculated the vibrations at Γ by perturbation theory in B3LYP, for the relaxed crystal."], "structure": {"cell": {"a": 3.275, "c": 5.28}, "sites": [["Zn", "2b", "1/3", "2/3", 0], ["O", "2b", "1/3", "2/3", 0.3796]], "relaxed_in": "B3LYP", "starting_structure": "a measured one from the Crystallography Open Database"}, "values": {"lowest_optical_vibration_at_Γ_in_cm⁻¹": 102, "highest_vibration_at_Γ_without_the_longitudinal_shift_in_cm⁻¹": 538}, "notes_on_the_results": {"notes": ["Optical vibrations at Γ in cm⁻¹, each with the element that has the largest share of its kinetic energy: 102 (×2, 87% Zn), 260 (99% Zn), 356 (80% O), 381 (×2, 80% O), 409 (×2, 87% O), 538 (99% O). In a polar crystal these are the transverse frequencies.", "Each element's frequency in cm⁻¹, if one of its atoms moved in every primitive cell, all in step, with the other atoms held, as a root mean square over sites and directions: Zn 188 and O 391. That leaves out the forces between an atom and its own copies, the nearest 3.3 Å away, so an atom that moved alone could be far faster. The root mean square of all the frequencies at Γ, with the three acoustic ones as zero, is 307 cm⁻¹."]}, "run_times": {"this_calculation": ["Our DFT code, B3LYP DFPT Γ-point phonons with their ground state (4 atoms, 600 k-points): 1.9 min on 16 vCPUs (Intel Xeon)."]}}